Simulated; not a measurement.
{"formula": "Mg2InMoO6", "space_group": "P1", "property": "electronic permittivity and Born charges", "method": {"name": "HSE06 perturbation theory, with the ions held, on the structure from r²SCAN+U (U = 2.7 eV on Mo), in its magnetic order", "program": "dft", "known_error": "In our tests of HSE06 on 15 magnetic insulators, beside four in which it gave no value or didn't finish, the electronic permittivity was typically 6% from the measured one, and no crystal's mean error was much over 10%, except in two compounds of Eu, whose values were 20 and 51% too high, but no tested crystal had a moment on a 4d or 5d metal."}, "notes": ["The indices and the reflectance, at normal incidence, hold well below the gap and above the vibrations, and the polarisability is by Clausius and Mossotti's relation. A single permittivity is a mean over directions, and the single index and the reflectance follow from the mean electronic permittivity. The principal indices are listed lowest first, and the birefringence is their spread.", "Tensors have x along a and y in the plane of a and b, and a Born tensor is that of the atom at its site's listed position, with a row for each direction of the field. An element's sites are numbered in the structure's order.", "The structure's stability wasn't tested in HSE06.", "The remaining notes are on the crystal's structure and ground state.", "The gap in r²SCAN+U may be too narrow, but a U on Mo or W can also open a gap in a crystal that is really a metal.", "r²SCAN+U can choose the wrong magnetic order, or give one to a crystal that really has none.", "A U can give moments to a compound with one d electron that really has none, as it does the metal SrVO₃, and VO₂, whose ions really pair."], "caution": "Some of these results are doubtful; see the notes after them.", "structure": {"cell": {"a": 5.193, "b": 5.217, "c": 5.573, "alpha": 62.16, "beta": 62.44, "gamma": 61.05}, "sites": [["Mg", "1a", 0, 0, 0], ["Mg", "1a", 0.4959, 0.5137, 0.4991], ["In", "1a", 0.7908, 0.7902, 0.6421], ["Mo", "1a", 0.2921, 0.3075, 0.1163], ["O", "1a", 0.1065, 0.3854, 0.8291], ["O", "1a", 0.1885, 0.9239, 0.3112], ["O", "1a", 0.3777, 0.7005, 0.8191], ["O", "1a", 0.5509, 0.2212, 0.3038], ["O", "1a", 0.6816, 0.1151, 0.8225], ["O", "1a", 0.905, 0.5872, 0.3026]], "relaxed_in": "r²SCAN+U (U = 2.7 eV on Mo)", "starting_structure": "a calculated one from the Alexandria database"}, "values": {"electronic_permittivity": 4.38, "refractive_index": 2.09, "principal_refractive_indices": [2.071, 2.1, 2.108], "birefringence": 0.037, "reflectance_below_the_gap": 0.125, "electronic_polarisability_Å3_per_formula_unit": 14.1, "electronic_permittivity_tensor": [[4.44, 0, -0.03], [0, 4.41, -0.01], [-0.03, -0.01, 4.29]], "born_charges_e": [{"site": "Mg1", "mean": 2.05, "tensor": [[2.35, -0.17, -0.02], [0.14, 2.31, 0.02], [0.07, -0.02, 1.48]]}, {"site": "Mg2", "mean": 2.19, "tensor": [[2.06, 0.37, 0.09], [-0.39, 2.0, -0.01], [0.03, 0.04, 2.52]]}, {"site": "In", "mean": 3.83, "tensor": [[3.8, -0.74, 0.02], [0.68, 3.69, 0.05], [0, 0, 3.98]]}, {"site": "Mo", "mean": 5.94, "tensor": [[6.48, 0.62, 0.4], [-0.83, 5.72, -0.1], [0.43, -0.16, 5.63]]}, {"site": "O1", "mean": -2.44, "tensor": [[-2.96, -0.01, -1.03], [0.19, -1.83, 0.36], [-0.96, 0.33, -2.52]]}, {"site": "O2", "mean": -2.34, "tensor": [[-2.33, -0.76, 0.53], [-0.78, -2.48, 0.75], [0.61, 1.01, -2.21]]}, {"site": "O3", "mean": -2.23, "tensor": [[-2.09, -0.54, 0.74], [-0.46, -2.28, 0.66], [0.64, 0.58, -2.33]]}, {"site": "O4", "mean": -2.41, "tensor": [[-3.5, 0.27, -1.25], [0.41, -1.61, 0.15], [-1.38, 0.12, -2.12]]}, {"site": "O5", "mean": -2.21, "tensor": [[-1.91, 0.45, 0.18], [0.44, -2.48, -0.86], [0.07, -0.81, -2.24]]}, {"site": "O6", "mean": -2.38, "tensor": [[-1.9, 0.51, 0.33], [0.61, -3.04, -1.02], [0.48, -1.1, -2.18]]}]}, "ground_state": {"method": "r²SCAN+U", "program": "dft", "energy_above_hull_meV_per_atom": 52, "magnetic_order": "ferromagnetic"}, "notes_on_the_results": {"notes": ["Where the gap without exact exchange is narrow or closed, as it is here, HSE06's electronic permittivity can be far off."]}, "run_times": {"this_property": ["HSE06 single point (10 atoms, 80 k-points, spin-polarised): 2.7 min on 16 vCPUs (Intel Xeon).", "HSE06 DFPT permittivity and Born charges with their ground state (10 atoms, 80 k-points, further k-points of its own for the field's response, spin-polarised): 17 min on 16 vCPUs (Intel Xeon).", "Together these used 5.3 vCPU-hours."]}}